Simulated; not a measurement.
{"formula": "MnTa2O6", "space_group": "P4_2/mnm", "property": "phonon spectrum", "method": {"name": "harmonic phonons by finite displacements in r²SCAN+U", "program": "The DFT code for the forces and phonopy 4.13 for the interpolation, with our own scripts for the force constants and sums", "known_error": "In our tests of r²SCAN on magnetic insulators, mostly with a U, the highest optical frequency at Γ, without any longitudinal shift, was typically 1% from the measured one and at worst 35% (17 crystals), and the entropy, which lacks the spins' part, up to 22% too low (4)."}, "notes": ["The force constants are from frozen waves at 8 distinct wavevectors, on a superlattice that is at least 9 Å across. One 10.5 Å across wasn't run, since it might have passed our limits on one calculation's memory, time or number of runs.", "Its magnetic state has less symmetry than its space group, as has any distortion that comes with it, which can split modes, and where it makes two kinds of one named point, the softer is listed.", "The LO–TO splitting is from Born charges and ε∞ found by perturbation theory with PBEsol+U, on the crystal as relaxed in PBEsol+U, with a U of 3.9 eV on Mn, so the longitudinal modes and the highest frequency are less sure than the rest.", "On a superlattice under 10 Å across the displacements may be off by 5% or more, since it has few of the long waves on which they rest.", "The sums over the modes are given whether or not the crystal survives to each temperature, and leave out anharmonicity, thermal expansion and the spins' part.", "An instability between the calculated wavevectors could be missed, as could a weak one to a uniform strain.", "The Debye temperature is that of a Debye spectrum with the same mean frequency, and can lie far from the usual one, which rests on the sound waves.", "The dispersion's lines are in the reciprocal axes of the conventional cell, and run from Γ up to the wave that doubles the primitive cell. A point with * is interpolated, which is least sure for the lowest branches, and can make a real mode imaginary. At ζ = 0 the longitudinal modes have their shift for that direction. On a superlattice under 10 Å across, a low mode with * can be off by half or more, as one was in our test of HfVGe. The moments make some equivalent directions unlike. Each line is only one of those, and its indices don't say which.", "The values leave out spin–orbit coupling.", "The remaining notes are on the crystal's structure and ground state.", "In our tests on oxides of divalent Mn or Ni, the gap in r²SCAN with a U was mostly too narrow, by up to 1.8 eV.", "r²SCAN+U can choose the wrong magnetic order, or give one to a crystal that really has none."], "structure": {"cell": {"a": 4.78, "c": 9.317}, "sites": [["Mn", "2a", 0, 0, 0], ["Ta", "4e", 0, 0, 0.3324], ["O", "4f", 0.3151, 0.3151, 0], ["O", "8j", 0.293, 0.293, 0.3182]], "relaxed_in": "r²SCAN+U (U = 1.7 eV on Mn)", "starting_structure": "a calculated one from the Materials Project"}, "values": {"has_imaginary_modes": false, "highest_frequency_cm-1": 882, "optical_frequencies_at_gamma_cm-1": [37, 37, 110, 110, 113, 128, 172, 172, 184, 186, 186, 205, 206, 206, 212, 230, 230, 237, 241, 244, 244, 252, 277, 291, 291, 296, 390, 390, 400, 413, 414, 414, 433, 444, 446, 446, 500, 500, 505, 533, 555, 555, 563, 563, 601, 618, 679, 682, 699, 861, 882], "frequencies_at_zone_boundary_cm-1": {"Z": [32, 32, 52, 52, 97, 97, 115, 115, 146, 146, 166, 166, 171, 171, 177, 177, 227, 227, 233, 233, 237, 237, 263, 263, 270, 270, 292, 292, 390, 390, 413, 413, 422, 422, 424, 424, 452, 452, 495, 495, 503, 503, 552, 552, 566, 566, 610, 610, 680, 680, 701, 701, 878, 878], "M": [34, 34, 56, 56, 89, 89, 94, 94, 137, 137, 182, 182, 207, 207, 219, 219, 230, 230, 246, 246, 259, 259, 306, 306, 310, 310, 324, 324, 336, 336, 347, 347, 386, 386, 419, 419, 433, 433, 451, 451, 494, 494, 511, 511, 556, 556, 560, 560, 672, 672, 814, 814, 827, 827], "A": [34, 34, 64, 64, 91, 91, 128, 128, 139, 139, 178, 178, 182, 182, 212, 212, 219, 219, 235, 235, 268, 268, 311, 311, 314, 314, 324, 324, 348, 348, 369, 369, 392, 392, 404, 404, 414, 414, 477, 477, 492, 492, 495, 495, 553, 553, 565, 565, 671, 671, 818, 818, 822, 822], "X": [60, 60, 108, 108, 113, 113, 124, 124, 129, 129, 154, 154, 181, 181, 216, 216, 227, 227, 251, 251, 258, 258, 264, 264, 286, 286, 310, 310, 360, 360, 370, 370, 393, 393, 397, 397, 455, 455, 463, 463, 513, 513, 546, 546, 584, 584, 609, 609, 661, 661, 806, 806, 831, 831], "R": [70, 70, 90, 90, 116, 116, 126, 126, 147, 147, 161, 161, 182, 182, 208, 208, 224, 224, 226, 226, 240, 240, 265, 265, 286, 286, 326, 326, 364, 364, 377, 377, 383, 383, 413, 413, 438, 438, 488, 488, 502, 502, 549, 549, 575, 575, 610, 610, 662, 662, 812, 812, 824, 824]}, "dispersion_cm-1": {"(ζ, 0, 0)": {"ζ = 0": [0, 0, 0, 37, 37, 110, 111, 113, 128, 172, 172, 184, 186, 189, 205, 206, 212, 230, 230, 237, 241, 242, 244, 252, 277, 291, 291, 296, 349, 390, 390, 400, 413, 414, 416, 433, 444, 446, 446, 500, 505, 533, 542, 555, 563, 563, 601, 618, 679, 681, 699, 771, 861, 882], "ζ = 1/4*": [45, 61, 61, 78, 92, 104, 112, 113, 151, 153, 160, 167, 168, 201, 208, 220, 223, 230, 231, 241, 250, 252, 253, 274, 275, 288, 292, 295, 360, 372, 374, 389, 400, 404, 414, 419, 446, 454, 455, 471, 521, 522, 527, 556, 572, 586, 597, 612, 668, 674, 747, 793, 846, 866], "ζ = 1/2": [60, 60, 108, 108, 113, 113, 124, 124, 129, 129, 154, 154, 181, 181, 216, 216, 227, 227, 251, 251, 258, 258, 264, 264, 286, 286, 310, 310, 360, 360, 370, 370, 393, 393, 397, 397, 455, 455, 463, 463, 513, 513, 546, 546, 584, 584, 609, 609, 661, 661, 806, 806, 831, 831]}, "(ζ, ζ, 0)": {"ζ = 0": [0, 0, 0, 37, 37, 110, 111, 113, 128, 172, 172, 184, 186, 189, 205, 206, 212, 230, 230, 237, 241, 242, 244, 252, 277, 291, 291, 296, 349, 390, 390, 400, 413, 414, 416, 433, 444, 446, 446, 500, 505, 533, 542, 555, 563, 563, 601, 618, 679, 681, 699, 771, 861, 882], "ζ = 1/4*": [49, 57, 59, 77, 99, 116, 117, 122, 123, 152, 158, 165, 183, 201, 209, 224, 236, 239, 242, 247, 254, 255, 268, 280, 281, 281, 290, 310, 345, 362, 363, 379, 396, 399, 414, 419, 433, 444, 465, 481, 503, 510, 525, 558, 564, 565, 583, 599, 649, 682, 774, 811, 838, 859], "ζ = 1/2": [34, 34, 56, 56, 89, 89, 94, 94, 137, 137, 182, 182, 207, 207, 219, 219, 230, 230, 246, 246, 259, 259, 306, 306, 310, 310, 324, 324, 336, 336, 347, 347, 386, 386, 419, 419, 433, 433, 451, 451, 494, 494, 511, 511, 556, 556, 560, 560, 672, 672, 814, 814, 827, 827]}, "(0, 0, ζ)": {"ζ = 0": [0, 0, 0, 37, 37, 110, 110, 113, 128, 172, 172, 184, 186, 186, 205, 206, 206, 212, 230, 230, 237, 244, 244, 244, 252, 291, 291, 296, 390, 390, 400, 413, 414, 414, 433, 444, 446, 446, 495, 500, 500, 505, 555, 555, 563, 563, 601, 618, 679, 681, 690, 699, 872, 882], "ζ = 1/4*": [25, 25, 42, 42, 62, 106, 106, 123, 132, 165, 165, 166, 181, 181, 184, 208, 217, 217, 232, 232, 233, 242, 242, 262, 263, 287, 291, 291, 390, 390, 406, 413, 413, 417, 430, 437, 449, 449, 498, 498, 498, 505, 554, 554, 565, 565, 604, 616, 679, 681, 695, 701, 874, 881], "ζ = 1/2": [32, 32, 52, 52, 97, 97, 115, 115, 146, 146, 166, 166, 171, 171, 177, 177, 227, 227, 233, 233, 237, 237, 263, 263, 270, 270, 292, 292, 390, 390, 413, 413, 422, 422, 424, 424, 452, 452, 495, 495, 503, 503, 552, 552, 566, 566, 610, 610, 680, 680, 701, 701, 878, 878]}}, "density_of_states": {"bin_width_cm-1": 50, "percent_of_modes": [1, 8, 9, 8, 12, 11, 4, 9, 9, 5, 6, 7, 2, 4, 0, 1, 4, 1]}, "mean_frequency_cm-1": 356, "mean_frequency_by_element_cm-1": {"Mn": 191, "Ta": 168, "O": 446}, "debye_temperature_of_the_mean_frequency_K": 683, "widest_gap_cm-1": 29, "branch_groups": [{"branches": 48, "range_cm-1": [0, 618], "kinetic_energy_percent": {"O": 63, "Ta": 25, "Mn": 12}}, {"branches": 2, "range_cm-1": [647, 682], "kinetic_energy_percent": {"O": 98}}, {"branches": 4, "range_cm-1": [690, 882], "kinetic_energy_percent": {"O": 98}}], "zero_point_energy_meV_per_atom": 66.2, "vibrational_free_energy_meV_per_atom": {"50 K": 66, "100 K": 64, "200 K": 55, "298 K": 38, "600 K": -51, "1000 K": -223}, "vibrational_entropy_J_per_K_mol_atoms": {"50 K": 1.5, "100 K": 5.2, "200 K": 13.2, "298 K": 20.1, "600 K": 35.1, "1000 K": 47.2}, "isochoric_heat_capacity_J_per_K_mol_atoms": {"50 K": 3.1, "100 K": 8.0, "200 K": 15.3, "298 K": 19.1, "600 K": 23.1, "1000 K": 24.2}, "isochoric_specific_heat_at_298_K_J_per_g_K": 0.335, "mean_on_site_force_constant_N_per_m": {"Mn": 136, "Ta": 447, "O": 222}, "rms_displacement_along_one_axis_at_298_K_Å": {"Mn": 0.079, "Ta": 0.068, "O": 0.077}, "rms_displacement_along_one_axis_at_0_K_Å": {"Mn": 0.043, "Ta": 0.029, "O": 0.055}, "rms_displacement_by_axis_at_298_K_Å": {"Mn": {"c": 0.066, "perpendicular to c": 0.084}, "Ta": {"c": 0.059, "perpendicular to c": 0.071}, "O": {"c": 0.072, "perpendicular to c": 0.079}}}, "ground_state": {"method": "r²SCAN+U", "program": "dft", "energy_above_hull_meV_per_atom": 10, "magnetic_order": "antiferromagnetic"}, "notes_on_the_results": {"notes": ["The optical frequencies at Γ are without the shift of the longitudinal modes, which takes none above the highest.", "The zone's boundary is listed only where a wave doubles the cell. The softest mode there has 92% of its kinetic energy on Ta, and moves the atoms mostly perpendicular to c. Ta moves furthest.", "The forces are those of its calculated antiferromagnetic order at 0 K.", "The remaining notes are on the crystal's structure and ground state.", "The crystal lies 10 meV per atom above another structure of this formula, a measured one (COD 8103683) in space group Pbcn."]}, "run_times": {"this_property": ["r²SCAN+U single point, 132 runs (spin-polarised): from 20 s (36 atoms, 64 k-points) to 1.9 min (72 atoms, 32 k-points) on 16 vCPUs, summing to 2.1 h.", "PBEsol+U single point, 2 runs (36 atoms, spin-polarised): 28 s (24 k-points) and 87 s (90 k-points) on 4 vCPUs (Intel Xeon).", "PBEsol+U relaxation (36 atoms, 24 k-points, spin-polarised, 5 steps): 63 s on 4 vCPUs (Intel Xeon Platinum 8488C).", "PBEsol+U single point with band energies, 2 runs (36 atoms, 90 k-points, spin-polarised): 1.8 min (bands at 4 k-points) and 3.7 min (bands at 59 k-points) on 4 vCPUs (Intel Xeon).", "PBEsol+U DFPT permittivity and Born charges with their ground state (36 atoms, 32 k-points, 32-point k-mesh for the field's response in a reduced basis, spin-polarised): 8.6 min on 16 vCPUs (AMD EPYC).", "phonopy, phonon spectrum and thermal properties from given force constants (18 atoms): 8 s on 4 vCPUs (Intel Xeon).", "phonopy, phonon density of states from given force constants (18 atoms): 3 s on 4 vCPUs (Intel Xeon).", "phonopy, phonon dispersion from given force constants (18 atoms): 2 s on 4 vCPUs (Intel Xeon).", "Together these used 37 vCPU-hours."]}}